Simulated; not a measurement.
{"formula": "InGa2Sb3", "space_group": "Cc", "property": "point defect", "of": {"defect": "interstitial Ga"}, "method": {"name": "HSE06 supercell at one k-point, with the atoms held where r²SCAN+rVV10 left them after a search in PBEsol, and corrected for its size", "program": "VASP 6.6.1, with our DFT code for the band gap and the permittivities, and pydefect 0.10.1 for the correction", "known_error": "This sort of defect wasn't checked systematically, but donors' levels deeper than 0.1 eV were 0.3 eV from measured ones on average, and anion vacancies' 0.5 eV."}, "notes": ["A shallow level's depth isn't the hybrid's own, since the model takes its mass and permittivity from the study in r²SCAN.", "The remaining notes are on the crystal's structure and ground state.", "The ground state's two gaps alone don't show whether spin–orbit coupling has inverted the bands.", "With spin–orbit coupling a gap in r²SCAN+rVV10 is usually too narrow, unless the bands are inverted, so it needn't be nearer the real one than the gap without."], "caution": "Some of these results are doubtful; see the notes after them.", "structure": {"cell": {"a": 7.64, "b": 13.249, "c": 7.629, "beta": 109.3}, "sites": [["In", "4a", 0, 0.0855, 0], ["Ga", "4a", 0.0002, 0.4168, -0.0002], ["Ga", "4a", 0.4995, 0.246, 0.9993], ["Sb", "4a", 0.3652, 0.4079, 0.1119], ["Sb", "4a", 0.3684, 0.2412, 0.6294], ["Sb", "4a", 0.3898, 0.0817, 0.1312]], "relaxed_in": "r²SCAN+rVV10", "starting_structure": "a calculated one from the Alexandria database"}, "values": {"host_band_gap_eV": 0.64, "stable_charges": [1, 0], "further_charges_may_be_stable": true, "transition_levels": [{"charges": "+1/0", "above_valence_band_eV": 0.64, "below_conduction_band_eV": 0.0, "kind": "shallow donor"}]}, "ground_state": {"method": "r²SCAN+rVV10", "program": "our DFT code", "energy_above_hull_meV_per_atom": 7, "magnetic_order": "none"}, "notes_on_the_results": {"notes": ["Charges from +3 to +1 were calculated, in a supercell of 48 atoms whose images lie 11.7 Å apart. There, at one mean-value k-point, away from Γ, VASP relaxed six defect structures with PBEsol, and then, with r²SCAN+rVV10, the best at each charge that the defect held. A relaxation stops, often at its first step in the second functional, once it is predicted to gain under 4 meV more in the first or 8 meV in the second, and that gain is counted. One that runs out of steps may have up to 50 meV left. The size correction (after Kumagai and Oba) uses a static permittivity of 14.4 to 15.1 by axis, from our DFT code's perturbation theory with r²SCAN. That functional gives this crystal a direct gap of only 0.32 eV, so the permittivity is a rough one, from a coarse k-mesh that avoids the points of high symmetry.", "VASP then ran HSE06 on one of the defect's structures and on the perfect cell, with the atoms held. Those are the states that were stable in r²SCAN or might become so, and the hybrid hasn't tested any other charge. The valence-band top is the perfect cell's highest level, moved by r²SCAN's step from its k-point to the true top, and the gap of 0.6 eV is HSE06's by our DFT code. These values leave out spin–orbit coupling, which narrows the ground state's gap by 0.22 eV.", "As the Fermi level rises through the gap, the defect's charge goes from +1 to 0. (+1/0) is shallow: no supercell had that charge, and a hydrogen-like model with a calculated band mass of 0.052 free-electron masses binds it by under 0.01 eV. No negative state was found to be stable in the gap.", "Counting from the valence-band top, the study from r²SCAN+rVV10's energies, in the same gap, has (+1/0) shallow, under 0.01 eV from the conduction-band bottom by a hydrogen-like model.", "At a charge of +1, it has 2 Ga at 2.83 Å, 2 In at 2.93 Å and 6 Sb at 3.08 to 3.29 Å.", "No run was made at a charge of 0, so a deeper state there isn't ruled out. No run was made at a negative charge, since the search stops where PBEsol shows no level of the defect's own for more electrons, so such a state isn't ruled out.", "Only its likeliest places were calculated, so a lower one may have been missed. With so narrow a gap in r²SCAN the bands are far from parabolic, so the band mass is rough, and so is a shallow level's depth. Only the nearest neighbours are listed, so longer bonds may be left out.", "The remaining notes are on the crystal's structure and ground state.", "In r²SCAN+rVV10, a gap as narrow as this crystal's is often half the real one, or less."]}, "run_times": {"this_property": ["Our DFT code, r²SCAN single point, 2 runs (12 atoms): 6 s (3×3×3 k-mesh) and 38 s (5×5×5 k-mesh) on 4 vCPUs.", "Our DFT code, r²SCAN single point with band energies, 4 runs (12 atoms, 4×4×4 k-mesh): from 13 s (bands at 4 k-points) to 68 s (bands at 94 k-points) on 4 vCPUs, summing to 1.9 min.", "Our DFT code, HSE06 single point with band energies (12 atoms, 36 k-points, bands at 1 k-point): 3.6 min on 16 vCPUs (Intel Xeon).", "Our DFT code, r²SCAN DFPT permittivity and Born charges with their ground state (12 atoms, 3×3×3 k-mesh): 8.5 min on 4 vCPUs (AMD EPYC 9R45).", "Our DFT code, r²SCAN DFPT Γ-point phonons with their ground state (12 atoms, 3×3×3 k-mesh): 3.0 min on one H100 GPU.", "pydefect, finite-size charge corrections, 8 runs: 2 to 3 s each on 4 vCPUs (AMD EPYC), summing to 19 s.", "Its runs, timed or not, include those on the perfect crystal, and the semilocal search for the defect's structures."]}}